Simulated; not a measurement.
{"formula": "LaMg4Ag5", "space_group": "P4/mmm", "property": "orbital make-up of the electronic states", "method": {"name": "r²SCAN, with Löwdin's projections of the states", "program": "our DFT code", "known_error": "In our tests on 61 crystals, our DFT code and VASP agreed within 0.05 eV on a centre and 1 point on a share nine times in ten, but another choice of orbitals often changes a share by 10 to 60% of itself, and typically moves a centre by 0.1 eV, or by 0.3 for an early metal's d and 0.7 for a metal's p."}, "notes": ["Our DFT code projects the states on free atoms' orbitals, made orthogonal by Löwdin's method, and our own script averages over energy, so counts and shares are approximate.", "A shell's centre is the mean energy of the middle 80% of its filled states, over all its element's atoms, and its marks are the means around their 10% and 90% points. Its count includes its share of the bonds, so a formally empty shell has one too.", "Energies are from the Fermi level, and states are counted down to −12 eV, or −17 for La 5d. A shell may have gaps between its marks, so its centre is a mean and needn't be a level. Weight in a distant band can pull a mark far out, and the centre too.", "Densities of states are of both spins, and are converged to about 5%, except beside narrow peaks and in dips. Those at the Fermi level are averaged over about 0.1 eV, so beside a steep edge they take in its tail.", "The d shell of La is wide enough to take in part of the neighbours' states, so its weight in the filled states and at the Fermi level can be too high.", "The f shell of La is empty in the free atom, so its count is mixed in from other states, and its weight in the filled states and at the Fermi level depends much on the projection."], "caution": "Some of these results are doubtful; see the notes after them.", "structure": {"cell": {"a": 3.358, "c": 17.459}, "sites": [["La", "1a", 0, 0, 0], ["Mg", "2g", 0, 0, 0.2215], ["Mg", "2g", 0, 0, 0.4078], ["Ag", "1d", 0.5, 0.5, 0.5], ["Ag", "2h", 0.5, 0.5, 0.1323], ["Ag", "2h", 0.5, 0.5, 0.3158]], "relaxed_in": "r²SCAN", "starting_structure": "a calculated one from the Alexandria database"}, "values": {"filled_shells": {"La 5d": {"electrons_per_atom": 2.5, "centre_eV": -1.56, "lower_mark_eV": -4.9, "upper_mark_eV": -0.2}, "La 4f": {"electrons_per_atom": 0.2, "centre_eV": -1.28, "lower_mark_eV": -5.0, "upper_mark_eV": -0.1}, "Ag 4d": {"electrons_per_atom": 9.9, "centre_eV": -5.27, "lower_mark_eV": -5.9, "upper_mark_eV": -4.6}}, "states_at_the_fermi_level_per_eV_per_atom": 0.45, "mean_states_per_eV_per_atom_in_ranges_from_the_fermi_level": {"−1.5 to 0 eV": 0.37, "−0.3 to 0 eV": 0.43, "0 to 0.3 eV": 0.49, "0 to 1.5 eV": 0.4}, "shares_at_the_fermi_level_percent": {"La 5d": 31, "La 4f": 4, "Ag 4d": 4, "the rest": 61}, "states_at_the_fermi_level_per_eV_per_atom_of_its_element": {"La 5d": 1.38, "La 4f": 0.19, "Ag 4d": 0.036}}, "ground_state": {"method": "r²SCAN", "program": "our DFT code", "energy_above_hull_meV_per_atom": 42, "magnetic_order": "none"}, "notes_on_the_results": {"notes": ["Within 1.5 eV of the Fermi level the density of states, per eV and atom and averaged over about 0.1 eV, is highest (0.50) at +0.20 eV. Within 1.5 eV of the Fermi level it is lowest (0.30) at the lower end of that range.", "The rest of the states lies in shells that aren't named, such as most elements' outer s, or in no orbital, as between the atoms. At the Fermi level it is so large that the named shells are a poor description. Most metals' empty p shells aren't projected on, so their neighbours' counts and shares take in part of that weight."]}, "run_times": {"this_property": ["Our DFT code, r²SCAN single point with density of states (10 atoms, 363 k-points, 1,600-point k-mesh for the density of states): 18 s on 16 vCPUs (AMD EPYC)."]}}